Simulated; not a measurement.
{"formula": "SnGe2As4", "space_group": "P-42m", "property": "refractive index and optical absorption", "method": {"name": "r²SCAN+rVV10 by independent particles, moved to HSE06's gap, without excitons, local fields, phonons or spin–orbit coupling", "program": "dft", "known_error": "In our tests on 54 crystals with direct gaps over 1.2 eV, it missed the refractive index measured below the gap by 3% on average, while Abbe numbers were about a quarter too high, and absorption near the edge was often only half the measured."}, "caution": "Some of these results are doubtful; see the notes after them.", "structure": {"cell": {"a": 5.508, "c": 5.667}, "sites": [["Sn", "1a", 0, 0, 0], ["Ge", "2f", 0.5, 0, 0.5], ["As", "4n", 0.2896, 0.2896, 0.2353]], "relaxed_in": "r²SCAN+rVV10", "starting_structure": "a calculated one from the Alexandria database"}, "values": {"refractive_index_at_long_wavelengths": 4.01, "electronic_permittivity": 16.1, "refractive_index_at_589_nm": 4.8, "refractive_index_at_589_nm_by_polarisation": {"across c": 4.79, "along c": 4.84}, "birefringence_at_long_wavelengths": 0.083, "birefringence_at_589_nm": 0.057, "abbe_number": null, "onset_of_direct_absorption_at_1_per_μm_eV": 1.09, "onset_above_band_gap_eV": 0.6, "onset_of_direct_absorption_at_10_per_μm_eV": 1.61, "direct_absorption_at_589_nm_per_μm": 30, "efficiency_of_an_ideal_solar_cell_0.5_μm_thick_by_direct_absorption_percent": 10.6}, "ground_state": {"method": "r²SCAN+rVV10", "program": "dft", "energy_above_hull_meV_per_atom": 54, "magnetic_order": "none"}, "notes_on_the_results": {"notes": ["Every transition is moved up by 0.25 eV, which makes the least direct gap 0.49 eV, as in HSE06. That is also its band gap.", "The transition across r²SCAN+rVV10's least direct gap, at Γ, is weak: its Kane energy 2|p|²/m is 0.19 eV, as a mean over polarisations (0.00 across c and 0.58 along c). The first transition at that point whose mean Kane energy is 1 eV or more lies 0.65 eV higher.", "Direct absorption that is under 1 per μm, but can still matter in a thick piece, begins at the least direct gap of 0.49 eV.", "Some polarisation reaches 1 per μm at 0.96 eV, and at 1.17 eV all of them do, a spread of 0.21 eV. By axis, it is first reached at 1.17 eV across c and 0.96 eV along c.", "Up to 7 eV, the mean ε₂, smoothed by 0.1 eV, has a peak of 21 at 3.9 eV.", "Light of 589 nm lies above the direct gap, so the index there is the real part of a complex one, which we haven't tested and which can change fast with the wavelength. The mean index doesn't rise from 656 nm to 486, where it is 4.81 and 4.40, so it has no Abbe number.", "Sunlight (AM1.5G) offers 66.8 mA/cm² above the band gap of 0.49 eV, of which a film 500 nm thick on a mirror, with no reflection at its front, absorbs 51.1. With only the radiative loss of a perfect absorber with that gap, a film's efficiency would be 10.6%. That is as uncertain as the absorption near the edge.", "The shift exceeds the gap that it corrects, so the strength of the absorption near the edge is uncertain.", "The onsets share the error of HSE06's gap. In our tests on 27 semiconductors to which it gave under 1 eV, HSE06 missed the measured gap by 0.2 eV on average.", "The remaining notes are on the crystal's structure and ground state.", "In r²SCAN+rVV10, a gap as narrow as this crystal's is often half the real one, or less."]}, "run_times": {"this_property": ["HSE06 single point with band energies, 2 runs (7 atoms, 5×5×5 k-mesh, bands at 5 k-points): 27 to 29 s each on 16 vCPUs (AMD EPYC).", "r²SCAN+rVV10 single point with independent-particle optics (7 atoms, 192 k-points, 48-point k-mesh for the optics, 84 bands, k·p interpolation between the k-points): 35 s on 4 vCPUs (AMD EPYC).", "r²SCAN+rVV10 single point with independent-particle optics (7 atoms, 192 k-points, 1 k-point for the optics, 10 empty bands): 24 s on 4 vCPUs (AMD EPYC).", "Together these used 19 vCPU-minutes."]}}